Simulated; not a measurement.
{"formula": "BAs", "space_group": "F-43m", "property": "a dopant's or impurity's charge states, levels and formation energy", "of": {"defect": "interstitial Cr"}, "series": ["Guests between the atoms in BAs (F-43m)", "Cr between the atoms in different crystals"], "results": {"r²SCAN": {"method": {"name": "r²SCAN supercell at one k-point, searched from several starting structures in PBEsol, corrected for its size, and set against HSE06's band edges, with the energies of the states that are stable or nearly so from a larger supercell of 128 atoms at four k-points", "program": "VASP 6.6.1 for the supercells and the alignment of the band edges, and our DFT code for the host's permittivities, gap in HSE06 and competing phases, with our own scripts for the search, the relaxations and the size correction", "known_error": "As it's run here, against 10 measured levels of interstitials (all in Si or Ge), this method was 0.08 eV off on average, or 7% of the gap (18% at worst), where guessing mid-gap is 27% off. Any that it didn't find in the gap (2) count as at its edge. That passed our mark. The tests of the method as it's run here weren't blind: the calculation, and our rules for which values count, were refined after results on those cases had been seen, though nothing was fitted to them. Formation energies were checked only for 8 interstitial 3d metals in Si, and were 0.43 eV (16%) from measured ones on average, and mostly too low.", "formation_energies": "They are VASP's, all lowered by 0.03 eV, which is our DFT code's difference from it on single points at a charge of 0, each with its own elements. That is because VASP's PAW files here are lighter."}, "values": {"host_band_gap_in_HSE06_eV": 1.83, "stable_charges": [2, 1, 0], "transition_levels": [{"charges": "+2/+1", "above_valence_band_eV": 0.04, "below_conduction_band_eV": 1.79}, {"charges": "+1/0", "above_valence_band_eV": 0.73, "below_conduction_band_eV": 1.1}], "formation_energy_with_fermi_level_at_valence_band_top_eV": {"+3": 4.83, "+2": 4.17, "+1": 4.21, "0": 4.94, "-1": 6.84, "-2": 9.32}, "formation_energy_with_fermi_level_in_mid_gap_eV": 4.94, "growth_for_these_energies": {"favours_the_defect": "most", "chemical_potentials_from_elements_at_0_K_eV": {"Cr": -0.83}, "in_equilibrium_with": ["the phases into which the crystal would decompose, in its place", "elemental As", "solid CrAs₂ (structure by analogy)"]}}, "bader_charges": {"method": "Bader's partition of r²SCAN's density in our DFT code, on VASP's structures and spins, in units of e. They are usually much smaller than formal charges.", "by_the_cell's_charge": {"+2": {"guest": 0.96, "nearest_neighbours": [{"element": "B", "count": 4, "mean_charge": -0.03, "in_the_perfect_crystal": 0.21}, {"element": "As", "count": 6, "mean_charge": -0.24, "in_the_perfect_crystal": -0.21}]}, "+1": {"guest": 0.86, "nearest_neighbours": [{"element": "B", "count": 4, "mean_charge": -0.02, "in_the_perfect_crystal": 0.21}, {"element": "As", "count": 6, "mean_charge": -0.25, "in_the_perfect_crystal": -0.21}]}, "0": {"guest": 0.64, "nearest_neighbours": [{"element": "B", "count": 4, "mean_charge": 0.05, "in_the_perfect_crystal": 0.21}, {"element": "As", "count": 6, "mean_charge": -0.3, "in_the_perfect_crystal": -0.21}]}}}, "second_code": {"method": "Our DFT code repeated the stable states in r²SCAN as single points on VASP's structures and spins, with its own PAW files and its own energies of the elements. It then searched each for a lower electronic state, with the spin free and the atoms held. The structures, the band edges, any change in a larger supercell and any hydrogen-like estimate are taken from the first calculation, so those aren't checked.", "levels_above_valence_band": {"(+2/+1)": {"VASP_eV": 0.04, "dft_eV": 0.05, "difference_as_percent_of_the_gap": 0.8}, "(+1/0)": {"VASP_eV": 0.73, "dft_eV": 0.74, "difference_as_percent_of_the_gap": 0.5}}, "formation_energy_from_the_elements_in_mid_gap": {"VASP_eV": 4.13, "dft_eV": 4.11, "difference_as_percent": -0.6}, "search_by_charge": {"+2": "It found no state more than 0.05 eV lower.", "+1": "It found no state more than 0.05 eV lower.", "0": "It found no state more than 0.05 eV lower."}}}, "HSE06": {"method": {"name": "HSE06 supercell at one k-point, with the atoms relaxed from where r²SCAN left them after a search in PBEsol, and also from where the other hybrid did, and corrected for its size, with r²SCAN's changes of energy in a larger supercell of 128 atoms at four k-points", "program": "Our DFT code, after the semilocal runs in VASP 6.6.1, with our own scripts for the search, the relaxations and the size correction", "known_error": "As it's run here, against 9 measured levels of interstitials (all in Si or Ge), this method was 0.13 eV off on average, or 12% of the gap (28% at worst), where guessing mid-gap is 26% off. Any that it didn't find in the gap (2) count as at its edge. That missed our pass mark, since it lacked over a fifth of the levels. It gave no value for 1 more. The tests of the method as it's run here weren't blind: the calculation, and our rules for which values count, were refined after results on those cases had been seen, though nothing was fitted to them."}, "values": {"host_band_gap_eV": 1.83, "stable_charges": [1, 0], "transition_levels": [{"charges": "+1/0", "above_valence_band_eV": 1.17, "below_conduction_band_eV": 0.66}]}}, "DD-RSH-CAM": {"method": {"name": "DD-RSH-CAM supercell at one k-point, with the atoms relaxed from where r²SCAN left them after a search in PBEsol, and also from where the other hybrid did, and corrected for its size, with r²SCAN's changes of energy in a larger supercell of 128 atoms at four k-points", "program": "Our DFT code, after the semilocal runs in VASP 6.6.1, with our own scripts for the search, the relaxations and the size correction", "known_error": "As it's run here, against 9 measured levels of interstitials (all in Si or Ge), this method was 0.23 eV off on average, or 20% of the gap (54% at worst), and mostly too high, where guessing mid-gap is 26% off. Any that it didn't find in the gap (2) count as at its edge. That missed our pass mark, since it lacked over a fifth of the levels. It gave no value for 1 more. The tests of the method as it's run here weren't blind: the calculation, and our rules for which values count, were refined after results on those cases had been seen, though nothing was fitted to them."}, "values": {"host_band_gap_eV": 1.79, "stable_charges": [1, 0], "transition_levels": [{"charges": "+1/0", "above_valence_band_eV": 1.51, "below_conduction_band_eV": 0.28}], "capture_of_a_carrier": {"charge_before": 0, "captures": "hole", "zero_phonon_line_eV": 1.51, "relaxation_energy_eV": 0.08, "mean_phonon_energy_meV": null, "huang_rhys_factor": null, "classical_barrier_to_nonradiative_capture_eV": null, "emission_peak_if_radiative_eV": 1.43, "emission_width_at_300_K_eV": 0.15}}}}, "agreement": "The functionals r²SCAN, HSE06 and DD-RSH-CAM agree that this defect can turn positive (a donor level), but not on its charges: in r²SCAN it is stable at a charge of +2, +1 and 0; in HSE06 and DD-RSH-CAM at +1 and 0. A level counts here however deep it is, and needn't dope the crystal. The one level that can be compared is (+1/0): r²SCAN, HSE06 and DD-RSH-CAM put it 40%, 64% and 84% of the way up their gaps, and differ by 44% of the gap. These results aren't independent: the hybrids start from r²SCAN's structures and spins, or from each other's, and try no other charge, and r²SCAN takes HSE06's band edges. At a charge of 0 their spins differ, with a net moment of 0 μB in r²SCAN, 0 μB in HSE06 and 4 μB in DD-RSH-CAM.", "formation_energy_from_the_elements_in_mid_gap": {"about": "The guest comes from its element at 0 K, and any atom that it replaces returns to its own, so no compound limits their chemical potentials. The Fermi level is in the middle of HSE06's gap, and each method has its own lowest charge there. The elements have r²SCAN's structures and magnetic orders in each method, but for weak moments and moves worth under 0.05 eV, and any change that r²SCAN found in a larger supercell is added in each, unless the notes on HSE06 say otherwise. Unless it's noted otherwise, the r²SCAN and rev-vdW-DF2 values are VASP's, shifted by our DFT code's difference from it on single points in r²SCAN. The HSE06 value comes from the same code and supercells as its levels, with no dispersion forces. The rev-vdW-DF2 value comes from single points in VASP on r²SCAN's structures and spins, at each charge within 0.5 eV of the lowest in r²SCAN. HSE06's and rev-vdW-DF2's formation energies haven't been checked against measurements. The charge in mid-gap is 0 in r²SCAN, +1 in HSE06, 0 in rev-vdW-DF2. HSE06's value rests on elemental Cr, and a hybrid is poorly suited to a magnetic metal.", "r²SCAN": {"program": "VASP, shifted towards our DFT code", "charge": 0, "energy_eV": 4.11}, "HSE06": {"program": "our DFT code", "charge": 1, "energy_eV": 4.09, "by_charge_with_fermi_level_at_valence_band_top_eV": {"+1": 3.17, "0": 4.34}}, "rev-vdW-DF2": {"program": "VASP, shifted towards our DFT code", "charge": 0, "energy_eV": 3.75}, "agreement": {"on_the_sign": "they agree", "spread_eV": 0.36, "spread_as_percent_of_the_mean_size": 9}}, "explaining_quantities": {"about": "These are for the first supercell, and the charges that came out stable, except those whose energy is only an estimate. Each functional relaxes from the last one's structure, and stops once it's predicted to gain under 8 meV more (16 in r²SCAN, after its first step), so distances may be a few hundredths of an Å off its own minimum, or still the last one's. One k-point can split bonds that should be equal, by as much as 6% for a soft centre in a narrow gap, and so a splitting of that size doesn't show a real distortion. A guest's move off its site may be false too. Orbitals are Kohn–Sham ones at the supercell's one k-point, which misses the band edges, and count from that functional's own valence-band top with no correction for the cell's charge, so they aren't transition levels. The nearest atoms needn't all be bonded.", "host_band_edges_on_r²SCAN's_structure_with_the_mean_potentials_aligned": {"r²SCAN": {"valence_band_top_eV": 0.0, "conduction_band_bottom_eV": 1.37}, "HSE06": {"valence_band_top_eV": -0.3, "conduction_band_bottom_eV": 1.52}}, "host_static_permittivity_in_r²SCAN_principal_values": [9.4, 9.4, 9.4], "r²SCAN": {"moments_and_shares": "within VASP's atomic spheres", "by_charge": {"+2": {"no_atom_moved_in_this_functional": true, "nearest_atoms_Å": {"B": [2.13, 2.13, 2.15, 2.15], "As": [2.49, 2.49, 2.49, 2.5, 2.5, 2.54]}, "largest_move_of_a_host_atom_Å": 0.13, "the_cell's_moment_μB": 4, "moment_on_the_guest_μB": 2.73, "highest_filled_orbital": {"eV": -0.07, "percent_on_the_guest": 56}, "lowest_empty_orbital": {"eV": 0.29, "percent_on_the_guest": 52}}, "+1": {"no_atom_moved_in_this_functional": true, "nearest_atoms_Å": {"B": [2.14, 2.14, 2.16, 2.16], "As": [2.47, 2.49, 2.49, 2.49, 2.49, 2.51]}, "largest_move_of_a_host_atom_Å": 0.11, "the_cell's_moment_μB": 5, "moment_on_the_guest_μB": 3.1, "highest_filled_orbital": {"eV": 0.37, "percent_on_the_guest": 55}, "lowest_empty_orbital": {"eV": 1.16, "percent_on_the_guest": 45}}, "0": {"no_atom_moved_in_this_functional": true, "nearest_atoms_Å": {"B": [2.06, 2.07, 2.13, 2.13], "As": [2.47, 2.47, 2.47, 2.48, 2.48, 2.51]}, "largest_move_of_a_host_atom_Å": 0.1, "the_cell's_moment_μB": 0, "highest_filled_orbital": {"eV": 0.47, "percent_on_the_guest": 50}, "lowest_empty_orbital": {"eV": 1.63, "percent_on_the_guest": 58}}}}, "HSE06": {"moments_and_shares": "Hirshfeld's and Voronoi's, in our DFT code", "by_charge": {"+1": {"nearest_atoms_Å": {"B": [2.16, 2.16, 2.16, 2.16], "As": [2.49, 2.49, 2.49, 2.5, 2.5, 2.5]}, "largest_move_of_a_host_atom_Å": 0.11, "the_cell's_moment_μB": 5, "moment_on_the_guest_μB": 3.41, "highest_filled_orbital": {"eV": 0.07, "percent_on_the_guest": 34}, "lowest_empty_orbital": {"eV": 1.88, "percent_on_the_guest": 19}}, "0": {"nearest_atoms_Å": {"B": [2.06, 2.06, 2.13, 2.13], "As": [2.46, 2.48, 2.48, 2.48, 2.48, 2.51]}, "largest_move_of_a_host_atom_Å": 0.09, "the_cell's_moment_μB": 0, "highest_filled_orbital": {"eV": 0.38, "percent_on_the_guest": 36}, "lowest_empty_orbital": {"eV": 2.37, "percent_on_the_guest": 14}}}}, "DD-RSH-CAM": {"moments_and_shares": "Hirshfeld's and Voronoi's, in our DFT code", "by_charge": {"+1": {"nearest_atoms_Å": {"B": [2.16, 2.16, 2.16, 2.16], "As": [2.5, 2.5, 2.5, 2.5, 2.5, 2.5]}, "largest_move_of_a_host_atom_Å": 0.11, "the_cell's_moment_μB": 5, "moment_on_the_guest_μB": 3.56, "highest_filled_orbital": {"eV": -0.12, "percent_on_the_guest": 18}, "lowest_empty_orbital": {"eV": 2.0, "percent_on_the_guest": 11}}, "0": {"nearest_atoms_Å": {"B": [2.12, 2.15, 2.17, 2.18], "As": [2.48, 2.49, 2.49, 2.5, 2.51, 2.51]}, "largest_move_of_a_host_atom_Å": 0.12, "the_cell's_moment_μB": 4, "moment_on_the_guest_μB": 3.32, "highest_filled_orbital": {"eV": 1.4, "percent_on_the_guest": 15}, "lowest_empty_orbital": {"eV": 2.1, "percent_on_the_guest": 12}}}}}, "structure": {"host": {"relaxed_in": "r²SCAN", "relaxed_by": "our DFT code", "cell": {"a": 4.784}, "sites": [["B", "4a", 0, 0, 0], ["As", "4c", 0.25, 0.25, 0.25]], "starting_structure": "a measured one from the Crystallography Open Database"}, "defect_in_r²SCAN": {"supercell_vectors_Å": [[-7.177, 0.0, 7.177], [0.0, 7.177, 7.177], [-7.177, 7.177, 0.0]], "the_16_nearest_atoms_from_the_guest_by_charge_Å": {"+2": [["B", -1.23, -1.24, 1.22], ["B", 1.23, 1.24, 1.22], ["B", -1.22, 1.22, -1.29], ["B", 1.22, -1.22, -1.29], ["As", -2.49, -0.01, -0.02], ["As", 2.49, 0.01, -0.02], ["As", 0.0, 0.0, 2.49], ["As", 0.0, 2.5, -0.02], ["As", 0.0, -2.5, -0.02], ["As", 0.0, 0.0, -2.54], ["B", -3.6, 1.22, 1.19], ["B", 3.6, -1.22, 1.19], ["B", 1.22, -1.22, 3.59], ["B", -1.22, 1.22, 3.59], ["B", 1.22, -3.6, 1.19], ["B", -1.22, 3.6, 1.19]], "+1": [["B", -1.24, -1.25, 1.23], ["B", 1.24, 1.25, 1.23], ["B", 1.24, -1.24, -1.26], ["B", -1.24, 1.24, -1.26], ["As", 0.0, 0.0, 2.47], ["As", -2.49, 0.0, -0.03], ["As", 2.49, 0.0, -0.03], ["As", 0.0, 2.49, -0.03], ["As", 0.0, -2.49, -0.03], ["As", 0.0, 0.0, -2.51], ["B", 1.21, -1.21, 3.59], ["B", -1.21, 1.21, 3.59], ["B", -3.6, 1.21, 1.19], ["B", 3.6, -1.21, 1.19], ["B", 1.21, -3.61, 1.19], ["B", -1.21, 3.61, 1.19]], "0": [["B", 1.19, -1.2, -1.19], ["B", -1.2, 1.2, -1.18], ["B", 1.22, 1.22, 1.25], ["B", -1.22, -1.22, 1.25], ["As", 0.0, 0.0, -2.47], ["As", -2.47, -0.01, 0.02], ["As", 2.47, 0.02, 0.02], ["As", 0.01, 2.48, 0.01], ["As", -0.02, -2.48, 0.02], ["As", 0.0, 0.0, 2.51], ["B", 1.21, 1.21, -3.58], ["B", -1.21, -1.21, -3.58], ["B", 3.6, 1.22, -1.18], ["B", -3.6, -1.22, -1.18], ["B", 1.22, 3.6, -1.18], ["B", -1.22, -3.6, -1.18]]}}}, "notes": {"on all the methods": ["Charges from +4 to −2 were calculated, in a supercell of 54 atoms whose images lie 10.1 Å apart. There, at one mean-value k-point, away from Γ, VASP relaxed 67 defect structures with PBEsol, and then, with r²SCAN, the best at each charge that the defect held. A relaxation stops, often at its first step in the second functional, once it is predicted to gain under 4 meV more in the first or 8 meV in the second (16 after its first step), and that gain is counted. One that runs out of steps may have up to 50 meV left. The size correction (after Kumagai and Oba) uses a static permittivity of 9.4. Of the structures in PBEsol, 32 began from random places, at charges of +2, +1, 0 and −1. Where PBEsol left other forms near the best there, the lowest few were relaxed in r²SCAN too. That stage found no clearly lower state that is counted. At the end the best structure was also tried with the net moment that a hybrid had found in a first pass: 5 μB at +1, 4 μB at 0 and 3 μB at −1. Each was relaxed in r²SCAN in the first supercell and, if it was sound there, in the larger one, which decides. That lowered r²SCAN's own state by 0.08 eV at +1. At 0 and −1 it gave no clearly lower state that is counted in r²SCAN. No such find was supplied at other charges, whose changes in the larger supercell stay as they were.", "Only its likeliest places and some random ones were calculated, so a lower one may have been missed.", "A guest that takes a host atom's site, and leaves that atom between the others, can count as this defect too, but the search often misses such forms. The values aren't compared with those of the two as separate defects, which may cost less.", "Only the nearest neighbours are listed, so longer bonds may be left out.", "Every value leaves out spin–orbit coupling, which in r²SCAN narrows the host's gap by 0.07 eV (5%).", "The host was relaxed with its symmetry kept. On a coarser k-mesh that both codes took, VASP's gap with the supercell's PAW files differs from our DFT code's in HSE06 by +0.004 eV (+0.2%), and in DD-RSH-CAM by +0.047 eV (+2.6%). The conduction-band bottom is set by our DFT code's gap, so depths below it from VASP's cells would change by as much against VASP's own.", "DD-RSH-CAM's share of exact exchange comes from the electronic permittivity in r²SCAN, and wasn't made self-consistent. Fitted to the screening in the random-phase approximation on r²SCAN's bands, its inverse range is 1.37 Å⁻¹.", "The search can still miss a lower structure. In 91 settled defects of a random sample, twelve further random starting structures at each charge that they held lowered the least energy at some Fermi level by over 0.1 eV in 11, in r²SCAN's first supercell. The median of those falls was 0.4 eV (17% of the gap), and the largest 1.9 eV. Counting unstable charges too, 27 of 424 states fell by over 0.1 eV. This record's values include no such further random structures.", "To scale any error here, 0.1 eV is 5.5% of this crystal's gap in HSE06. The tests and other runs of ours that the methods' notes cite mostly used earlier builds of the programs."], "on r²SCAN": ["Aligned by the mean electrostatic potential, HSE06's valence-band top lies 0.30 eV below r²SCAN's, and its conduction-band bottom 0.15 eV above r²SCAN's, whose gap is 1.37 eV with the supercell's settings. Unless it is said below, a deep level stays put while those edges move, so its depth changes by that edge's shift.", "With r²SCAN, VASP also relaxed the states that are stable or nearly so in a larger supercell, of 128 atoms whose images lie 13.5 Å apart, and corrected them likewise. That changed their energies by −0.08 eV at +2, −0.09 eV at +1, −0.08 eV at 0 and −0.15 eV at −1. In that cell they and the perfect crystal were last relaxed with four k-points in place of one, which by itself changed their energies by up to 0.05 eV. The results include those changes, while the structures are the first cell's. Any other charge takes the change of the nearest one that was repeated. Counting from the valence-band top, the first cell alone gave (+2/+1) at 0.05 eV; (+1/0) at 0.72 eV.", "No negative state was found to be stable in the gap (though the crossing (0/−1) lies only 0.07 eV inside the conduction band).", "At a charge of +2, with four unpaired electrons and 85% of the atoms' spin on one Cr, it has 4 B at 2.14 Å and 6 As at 2.49 to 2.54 Å. At a charge of +1, with five unpaired electrons and 81% of the atoms' spin on one Cr, it has 4 B at 2.15 Å and 6 As at 2.47 to 2.51 Å. At a charge of 0, it has 4 B at 2.06 to 2.13 Å and 6 As at 2.47 to 2.51 Å.", "These energies put the crystal 23 meV per atom above its competing phases of other formulas, which is within the functional's error, so it is taken as level with them, which narrows the chemical potentials' range or fixes them. From its element at 0 K, whatever else that would form, it costs 0.84 eV less.", "Where Cr has a partly filled d or f shell, its levels are less sure, since r²SCAN misplaces such a shell. The spin isn't settled, since in the first supercell, with two unpaired electrons the charge of +2 lies only about 0.07 eV higher than with four; and with one unpaired electron the charge of +1 lies only about 0.01 eV higher than with five. That near the valence-band top, and at so high a charge, (+2/+1) may not lie in the gap at all, given the error of the correction for the cell's size.", "With the Fermi level at the valence-band top, the formation energy is 6.36 eV at a charge of +4. By these runs that charge is never stable, and in a larger cell the defect may not keep it.", "At a charge of +3, where it isn't stable, the last carriers may be the band's own, which only so small a cell holds near the defect. The size correction reaches 2.7 eV in the first supercell, so the energy at a charge of +3 is less sure. The level (+2/+1) lies inside r²SCAN's own valence band, and would leave the gap if it moved with that edge to HSE06's.", "The chemical potentials rest on energies at 0 K in r²SCAN, by our DFT code, of the elements, the host and any competing phases, each relaxed within its symmetry and searched for lower magnetic states in small cells. Those phases were picked from lists of known and predicted crystals by earlier calculations and learned potentials' estimates, so one may have been missed. Unmeasured cells that seem to be only the host with a little of the guest weren't counted."], "on HSE06": ["Our DFT code then relaxed the perfect cell and 15 of the defect's structures in HSE06, on the same lattice. The perfect cell's atoms hardly moved. The valence-band top is the perfect cell's highest level, moved by HSE06's step from its k-point to the true top, and the gap of 1.8 eV is HSE06's by our DFT code.", "At each structure's end our DFT code searched for a lower electronic state, with the net spin free. The atoms were held in that search, so it can miss a state that is lower only once they have moved. At a charge of +1 the state that counts is that search's, with five unpaired electrons, and lies 0.33 eV below the state with one unpaired electron from which the search began, which is part of its gain on relaxing.", "At a charge of 0 the defect was also relaxed from the structure and spin that it has in DD-RSH-CAM, which gave no clearly lower state that it holds tightly. At a charge of −1 the defect was also relaxed from the structure and spin that it has in DD-RSH-CAM, which gave no clearly lower state that it holds tightly.", "With r²SCAN, VASP also relaxed the states that are stable or nearly so in a larger supercell, of 128 atoms whose images lie 13.5 Å apart, and corrected them likewise. That changed their energies by −0.08 eV at +2, −0.09 eV at +1, −0.08 eV at 0 and −0.15 eV at −1. In that cell they and the perfect crystal were last relaxed with four k-points in place of one, which by itself changed their energies by up to 0.05 eV. HSE06 wasn't run in that cell, and its energies at those charges are given the same changes. Any other charge takes the change of the nearest one that was repeated.", "As the Fermi level rises through the gap, the defect's charge goes from +1 to 0. (+1/0) lies 1.17 eV above the valence-band top and 0.66 eV below the conduction-band bottom. No negative state was found to be stable in the gap (though the crossing (0/−1) lies only 0.18 eV inside the conduction band).", "Counting from the valence-band top, the study from r²SCAN's energies, in the same gap, has (+2/+1) at 0.03 eV; (+1/0) at 0.73 eV.", "At a charge of +1, with five unpaired electrons and 68% of the atoms' spin on one Cr, it has 4 B at 2.16 Å and 6 As at 2.50 Å. At a charge of 0, it has 4 B at 2.06 to 2.13 Å and 6 As at 2.46 to 2.51 Å.", "In HSE06 some of the charge is in a band at a charge of +4, so that state is left out.", "The defect's own relaxation in HSE06 gained 0.02 eV at +3, 0.02 eV at +2, 0.34 eV at +1, 0.00 eV at 0, 0.01 eV at −1 and 0.01 eV at −2.", "Where Cr has a partly filled d or f shell, its levels are less sure, since its starting structures and spins come from semilocal functionals, and a hybrid too can misplace such a shell."], "on DD-RSH-CAM": ["Our DFT code then relaxed the perfect cell and 15 of the defect's structures in DD-RSH-CAM, on the same lattice. The perfect cell's atoms hardly moved. The valence-band top is the perfect cell's highest level, moved by DD-RSH-CAM's step from its k-point to the true top, and the gap of 1.8 eV is DD-RSH-CAM's by our DFT code. DD-RSH-CAM's share of exact exchange falls from 100% at short range to 11% at long range, which is the inverse of the crystal's electronic permittivity, and is half way between at 0.3 Å.", "At each structure's end our DFT code searched for a lower electronic state, with the net spin free. The atoms were held in that search, so it can miss a state that is lower only once they have moved. At a charge of +1 the state that counts is that search's, with five unpaired electrons, and lies 0.95 eV below the state with one unpaired electron from which the search began, which is part of its gain on relaxing. At a charge of 0 the state that counts is that search's, with four unpaired electrons, and lies 0.51 eV below the state with no net spin from which the search began, which is part of its gain on relaxing. At a charge of −1 the state that counts is that search's, with three unpaired electrons, and lies 0.43 eV below the state with one unpaired electron from which the search began, which is part of its gain on relaxing.", "At a charge of 0 the defect was also relaxed from the structure and spin that it has in HSE06, which gave no clearly lower state that it holds tightly. At a charge of −1 the defect was also relaxed from the structure and spin that it has in HSE06, which gave no clearly lower state that it holds tightly.", "With r²SCAN, VASP also relaxed the states that are stable or nearly so in a larger supercell, of 128 atoms whose images lie 13.5 Å apart, and corrected them likewise. That changed their energies by −0.08 eV at +2, −0.09 eV at +1, −0.08 eV at 0 and −0.15 eV at −1. In that cell they and the perfect crystal were last relaxed with four k-points in place of one, which by itself changed their energies by up to 0.05 eV. DD-RSH-CAM wasn't run in that cell, and its energies at those charges are given the same changes. Any other charge takes the change of the nearest one that was repeated. But the hybrid's state takes −0.10 eV at 0 and −0.11 eV at −1 instead, which is r²SCAN's change for another of its structures or spins.", "As the Fermi level rises through the gap, the defect's charge goes from +1 to 0. (+1/0) lies 1.51 eV above the valence-band top and 0.28 eV below the conduction-band bottom. No negative state was found to be stable in the gap (though the crossing (0/−1) lies only 0.20 eV inside the conduction band).", "Counting from the valence-band top, the study from r²SCAN's energies, in HSE06's gap of 1.8 eV, has (+2/+1) at 0.03 eV; (+1/0) at 0.73 eV. That puts (+2/+1) 1.79 eV and (+1/0) 1.10 eV below HSE06's conduction-band bottom.", "At a charge of +1, with five unpaired electrons and 71% of the atoms' spin on one Cr, it has 4 B at 2.16 Å and 6 As at 2.50 Å. At a charge of 0, with four unpaired electrons and 79% of the atoms' spin on one Cr, it has 4 B at 2.12 to 2.18 Å and 6 As at 2.48 to 2.51 Å.", "In DD-RSH-CAM some of the charge is in a band at a charge of +4 and +3, so those are left out.", "The defect's own relaxation in DD-RSH-CAM gained 0.04 eV at +2, 0.98 eV at +1, 0.51 eV at 0, 0.45 eV at −1 and 0.04 eV at −2.", "At a charge of 0 the defect can capture a hole from the valence-band top, which frees 1.51 eV. The atoms then move, by 0.7 amu^½ Å in mass-weighted distance, and give 0.08 eV to phonons, so the emission peaks at 1.43 eV. They relax too little within the cell for the phonons' energy to be told from noise, but by a classical estimate the band is 0.15 eV wide at half its height at 300 K. As it came, that energy is 61 meV, for a Huang–Rhys factor of 1.3, which is only for information. The two states' parabolas cross 6.4 eV up, which is the classical barrier to capture without light. Any error in DD-RSH-CAM's gap passes into these energies. This isn't the light of a transition within Cr's own d or f shells, which wasn't calculated. With so little relaxation the barrier can't be told from noise either. This hybrid's light, as it's calculated here, wasn't checked against measurement. This capture's relaxation rests on one k-point in the first supercell, and has no usable check on more. ", "Where Cr has a partly filled d or f shell, its levels are less sure, since its starting structures and spins come from semilocal functionals, and a hybrid too can misplace such a shell."]}, "run_times": ["HSE06 single point, with a search for lower states, in our DFT code (54 atoms): 194 s on 8 vCPUs (Intel Xeon).", "HSE06 relaxation, with a search for lower states, in our DFT code, 16 runs (54 to 55 atoms): 96 to 2,660 s each on 8 vCPUs (AMD EPYC, Intel Xeon).", "HSE06 band edges of the host in our DFT code (2 atoms): 6 s on 16 vCPUs (AMD EPYC).", "DD-RSH-CAM single point, with a search for lower states, in our DFT code, 2 runs (54 to 55 atoms): 234 to 594 s each on 8 vCPUs (AMD EPYC, Intel Xeon).", "DD-RSH-CAM relaxation, with a search for lower states, in our DFT code, 16 runs (54 to 55 atoms): 100 to 2,881 s each on 8 vCPUs (AMD EPYC, Intel Xeon).", "DD-RSH-CAM band edges of the host in our DFT code (2 atoms): 10 s on 16 vCPUs (AMD EPYC).", "HSE06 single point of a reference in our DFT code (2 atoms): 29 s on 8 vCPUs (AMD EPYC).", "r²SCAN single point, with a search for lower states, in our DFT code, 4 runs (54 to 55 atoms): 51 to 238 s each on 8 vCPUs (AMD EPYC, Intel Xeon).", "r²SCAN single point of a reference in our DFT code (2 atoms): 8 s on 8 vCPUs (AMD EPYC)."]}